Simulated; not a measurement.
{"formula": "BaPdThTe3", "space_group": "Cmcm", "property": "Bader charges", "method": {"name": "r²SCAN+rVV10, with Bader's analysis of the density", "program": "our DFT code", "known_error": "In our tests on over 100 crystals, our DFT code's and VASP's mean charges of an element differed by 0.01 e in the median, and by about 0.3 e at most, in perchlorates, where our DFT code's match a calculation with all the electrons."}, "notes": ["Sites are numbered by element in the order of the structure's list, and are given only where an element's atoms differ by 0.05 e or more.", "A Bader charge is not an oxidation state: in a salt it's usually smaller, and in an alloy it also counts how the atoms share the space.", "Our own script averages the atoms' charges, and gives any maximum of the density on a bond between two like atoms of a non-metal or metalloid to those atoms.", "The values leave out spin–orbit coupling.", "The remaining notes are on the crystal's structure and ground state.", "Without spin–orbit coupling, a narrow gap in r²SCAN+rVV10 of a compound of Sb, Te, Hg or Tl can be too wide as well as too narrow."], "values": {"mean_charges_e": {"Ba": 1.39, "Pd": -0.41, "Th": 2.0, "Te": -0.99}, "charges_of_unlike_sites_e": {"Te1": -0.92, "Te2": -1.03}, "mean_basin_volumes_Å3": {"Ba": 27.9, "Pd": 23.1, "Th": 23.2, "Te": 38.8}}, "structure": {"cell": {"a": 4.459, "b": 15.043, "c": 11.371}, "sites": [["Ba", "4c", 0, 0.2501, 0.25], ["Pd", "4c", 0, 0.5302, 0.25], ["Th", "4a", 0, 0, 0], ["Te", "4c", 0, 0.9228, 0.25], ["Te", "8f", 0, 0.3584, 0.5591]], "relaxed_in": "r²SCAN+rVV10", "starting_structure": "a calculated one from the Alexandria database"}, "ground_state": {"method": "r²SCAN+rVV10", "program": "our DFT code", "energy_above_hull_meV_per_atom": 0, "magnetic_order": "none"}, "run_times": {"this_property": ["Our DFT code, r²SCAN+rVV10 single point with Bader charges (12 atoms, 120 k-points): 67 s on 4 vCPUs (Intel Xeon)."]}}